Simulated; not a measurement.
{"material": "amorphous SiO₂/largely crystalline HfO₂ with an oxide layer of 75% Te and 25% Zr", "family": "dipole layers between amorphous silica and largely crystalline hafnia", "design": {"dopant": "Te", "codopant": "Zr", "share": 25}, "added_cations_1e14_per_cm2": {"Te": 5.44, "Zr": 1.81}, "method": "Learned potentials made this structure. NEP89 quenched the two films, and PET-MAD relaxed them, and then, with every mass set to 25 u, melted the middle of the stack at 5000 K, held it at 3200 K for 4.5 ps, cooled it to 1400 K in 9 ps and then to 100 K, and relaxed it. r²SCAN at 500 eV (PAW, Γ point, dipole correction) then relaxed it for up to 12 steps, towards 0.12 eV/Å. Atoms tagged 0 stayed where the potentials put them, and those tagged 2 moved as one body. The undoped stacks' and crystalline oxides' values were calculated beforehand in the DFT code, with the same PAW files. A threshold shift is the vacuum step of a blank, which is the same stack with a layer of HfO₂, less this stack's.", "check_against_measurements": "This method missed its check: for six elements, differences between mean shifts were 0.32 V off, where 0.25 was allowed and predicting no change gives 0.44. That supports a large change's direction, and not its size. The other quantities are unchecked. No measured shift was compared for Te. No measured shift was compared for Zr.", "limits": "There is no silicon channel, gate metal or fixed charge, and the layer was put at the interface by hand. The potentials have no explicit long-range electrostatics. PET-MAD's energies favour large dipoles more than r²SCAN's do, so it probably exaggerates differences between layers. The slab's free faces can set its gap. The melt's height is fixed by an assumed volume for each oxide, which the added thickness mostly repeats.", "note": "This is one small glass. Its step scatters from glass to glass by 0.6 to 1.2 V, depending on the layer, so only the mean of many is a prediction. A state's shares are as the DFT code divides it among the atoms, and another division would give other shares.", "zero_of_the_shifts": "The blank only adds HfO₂ to HfO₂, which should shift nothing, yet its vacuum step lies 0.26 ± 0.05 V from that of the stack with no layer, for an unknown cause. So the zero of these shifts is unsure by about that much, and those from the blank were mostly more negative than the measured ones.", "threshold_shift_of_all_cells_V": {"mean": -0.697, "standard_error": 0.067, "cells": 126, "mean_from_the_stack_with_no_layer": -0.439}, "r2SCAN": {"vacuum_step_hafnia_less_silica_eV": -1.158, "slab_gap_eV": 3.208, "highest_filled_state_shares": {"O": 0.96, "Si": 0.01, "Hf": 0.02, "Te": 0.0, "Zr": 0.01}, "lowest_empty_state_shares": {"O": 0.47, "Si": 0.02, "Hf": 0.01, "Te": 0.5, "Zr": 0.01}, "threshold_shift_V": -0.46, "largest_force_left_eV_per_angstrom": 0.096, "dopants": {"Te": {"effective_coordination_number": 3.6, "oxygen_bond_angstrom": 1.952, "share_of_its_oxygens_on_Si": 0.5, "share_of_its_oxygens_on_Hf": 0.4}, "Zr": {"effective_coordination_number": 4.9, "oxygen_bond_angstrom": 2.047, "share_of_its_oxygens_on_Si": 0.18, "share_of_its_oxygens_on_Hf": 0.82}}, "Si_O_Si_bridges": 41, "oxygens_on_one_Si": 14, "O_O_bonds": 0}, "structure_from_the_learned_potentials": {"cell_angstrom": [10.5, 10.5, 30.0], "elements": "O O O O Si O Si O O O O O Si O O Si Si Si O Si Si O O O Si O Si O O Si O O O Si O O O O O Si Si O O Si O O O O O Si Si O O O O O O Si Si O Si O O O Si Si O O Si O O Si O O Hf Hf O O O O O O O O O Hf Hf O Hf O Hf Hf Hf Hf O O Hf O Hf O O O O O O O O Hf Hf O Hf Hf Hf O O O Hf O O O O O O Hf O Hf O O O O O O Hf Hf O O O Hf O O O O Hf Hf Te O Zr O O Zr Te O Te Te O O O O Te O O O O O O O O Te", "tags": "101100001101111010111001000011101101111100010001011101000000111001010010112112121122211212111222212212111212222211222221211211111212212111122212111111111111111111111111", "positions_angstrom": [[4.412, 8.409, 10.057], [8.443, 6.073, 7.92], [5.775, 3.297, 11.031], [5.378, 9.703, 12.184], [9.724, 2.888, 8.401], [2.887, 0.908, 8.106], [4.263, 3.494, 7.073], [10.034, 6.24, 5.91], [0.885, 8.937, 10.23], [9.808, 8.342, 12.345], [4.219, 4.968, 6.407], [9.322, 6.596, 10.451], [3.418, 1.781, 9.41], [5.621, 5.942, 9.741], [4.684, 0.016, 17.903], [7.697, 0.242, 5.931], [1.456, 2.806, 11.82], [8.454, 5.959, 6.287], [10.2, 0.388, 11.765], [5.024, 5.756, 13.56], [8.89, 7.081, 11.949], [3.634, 6.554, 8.268], [2.22, 6.694, 6.104], [10.345, 2.905, 11.594], [1.938, 1.7, 7.019], [7.77, 4.581, 5.696], [6.352, 8.117, 6.19], [4.83, 7.526, 6.046], [7.727, 4.67, 10.204], [5.172, 9.783, 10.583], [7.378, 7.657, 12.083], [3.028, 2.708, 6.317], [8.918, 8.885, 9.135], [8.881, 5.472, 9.365], [8.655, 2.882, 7.214], [9.265, 1.806, 9.53], [9.151, 5.817, 12.942], [1.719, 1.836, 13.172], [2.311, 2.226, 10.548], [9.44, 1.63, 11.127], [7.491, 9.409, 8.574], [9.236, 10.458, 5.487], [0.541, 7.594, 8.005], [0.827, 8.527, 11.809], [6.641, 9.567, 5.458], [3.904, 3.24, 8.666], [10.012, 4.357, 9.036], [6.614, 9.846, 9.847], [6.643, 8.289, 7.773], [4.25, 6.834, 9.704], [6.238, 4.89, 10.779], [1.593, 9.519, 12.886], [7.672, 0.173, 7.565], [3.451, 5.924, 13.292], [0.144, 10.117, 7.772], [0.609, 8.67, 5.604], [5.844, 3.1, 6.902], [0.024, 8.908, 8.853], [0.727, 7.261, 6.404], [7.322, 1.73, 5.379], [2.459, 5.823, 12.038], [1.864, 4.332, 12.104], [3.295, 6.015, 10.694], [1.306, 0.767, 5.847], [0.179, 10.134, 6.142], [1.218, 9.822, 17.113], [0.671, 2.4, 7.82], [5.654, 9.132, 15.794], [3.73, 6.478, 6.671], [7.495, 7.1, 5.644], [4.419, 0.708, 10.162], [7.357, 3.101, 6.285], [7.613, 9.442, 17.604], [2.236, 5.665, 20.36], [7.501, 7.215, 24.193], [1.147, 3.788, 20.464], [2.304, 8.585, 20.264], [8.649, 1.965, 24.621], [4.421, 2.337, 16.993], [8.975, 3.716, 22.808], [9.608, 2.229, 16.767], [4.869, 7.229, 18.935], [3.399, 5.462, 24.619], [1.001, 3.712, 22.615], [0.962, 8.964, 24.574], [9.052, 8.795, 18.836], [8.107, 1.494, 17.94], [8.65, 8.963, 24.621], [8.962, 5.344, 19.056], [6.25, 3.717, 22.608], [4.329, 1.885, 19.107], [3.906, 5.271, 19.345], [3.825, 9.035, 19.1], [7.501, 3.715, 24.195], [3.405, 8.969, 24.618], [6.208, 8.966, 24.562], [4.841, 8.967, 23.088], [8.879, 0.331, 19.395], [10.092, 8.966, 23.099], [3.404, 1.966, 24.617], [10.217, 7.02, 19.0], [3.72, 3.715, 22.8], [7.733, 7.079, 18.582], [9.291, 5.106, 16.875], [6.823, 1.339, 16.289], [3.725, 7.216, 22.808], [0.396, 1.964, 20.875], [4.84, 1.967, 23.088], [7.504, 0.214, 24.194], [0.96, 1.967, 24.576], [10.092, 1.966, 23.1], [2.254, 3.714, 24.198], [7.131, 0.235, 20.712], [7.748, 8.764, 20.567], [8.973, 7.218, 22.803], [6.204, 5.466, 24.565], [2.254, 7.215, 24.199], [6.251, 7.214, 22.606], [1.003, 7.218, 22.614], [5.038, 5.579, 20.994], [3.724, 0.218, 22.801], [5.374, 3.878, 18.87], [3.573, 5.234, 17.346], [2.259, 0.215, 24.2], [10.053, 4.02, 14.671], [6.383, 7.216, 20.42], [10.384, 9.036, 20.837], [2.892, 3.325, 19.561], [7.852, 1.977, 21.284], [0.956, 5.47, 24.566], [3.17, 0.445, 19.937], [8.646, 5.468, 24.618], [4.838, 5.465, 23.09], [6.74, 3.428, 20.514], [6.208, 1.968, 24.562], [5.198, 9.028, 20.816], [10.232, 5.335, 20.939], [6.871, 7.764, 16.712], [6.398, 5.8, 16.701], [8.977, 0.215, 22.808], [1.003, 0.214, 22.619], [6.252, 0.214, 22.608], [0.928, 7.194, 20.545], [10.088, 5.468, 23.094], [0.587, 0.382, 13.796], [1.421, 7.042, 12.061], [5.094, 4.334, 16.654], [1.463, 0.008, 15.574], [2.524, 8.938, 17.52], [1.163, 0.172, 20.31], [8.467, 5.004, 14.532], [10.306, 9.057, 17.222], [6.491, 2.375, 12.566], [0.17, 3.777, 16.701], [6.423, 1.328, 19.132], [5.215, 4.522, 14.572], [1.056, 0.434, 18.33], [8.089, 3.374, 18.831], [5.086, 0.561, 16.119], [7.783, 3.482, 13.337], [7.869, 7.685, 14.972], [7.535, 5.379, 20.501], [5.965, 5.444, 12.269], [5.083, 2.149, 21.001], [5.438, 7.269, 14.02], [7.859, 1.48, 11.664], [0.187, 4.063, 18.71], [6.671, 8.667, 13.617]]}, "structure_after_r2SCAN": {"cell_angstrom": [10.5, 10.5, 30.0], "elements": "O O O O Si O Si O O O O O Si O O Si Si Si O Si Si O O O Si O Si O O Si O O O Si O O O O O Si Si O O Si O O O O O Si Si O O O O O O Si Si O Si O O O Si Si O O Si O O Si O O Hf Hf O O O O O O O O O Hf Hf O Hf O Hf Hf Hf Hf O O Hf O Hf O O O O O O O O Hf Hf O Hf Hf Hf O O O Hf O O O O O O Hf O Hf O O O O O O Hf Hf O O O Hf O O O O Hf Hf Te O Zr O O Zr Te O Te Te O O O O Te O O O O O O O O Te", "tags": "101100001101111010111001000011101101111100010001011101000000111001010010112112121122211212111222212212111212222211222221211211111212212111122212111111111111111111111111", "positions_angstrom": [[4.461, 8.453, 9.991], [8.443, 6.073, 7.92], [5.799, 3.463, 11.095], [5.347, 9.75, 12.149], [9.724, 2.888, 8.401], [2.887, 0.908, 8.106], [4.263, 3.494, 7.073], [10.034, 6.24, 5.91], [0.948, 9.046, 10.17], [9.893, 8.512, 12.234], [4.219, 4.968, 6.407], [9.433, 6.685, 10.351], [3.412, 1.799, 9.397], [5.694, 5.97, 9.55], [5.057, 0.446, 17.566], [7.697, 0.242, 5.931], [1.481, 2.96, 11.743], [8.454, 5.959, 6.287], [10.281, 0.555, 11.783], [5.111, 6.03, 13.404], [8.963, 7.279, 11.798], [3.634, 6.554, 8.268], [2.22, 6.694, 6.104], [10.374, 3.061, 11.52], [1.938, 1.7, 7.019], [7.77, 4.581, 5.696], [6.352, 8.117, 6.19], [4.83, 7.526, 6.046], [7.786, 4.755, 10.223], [5.18, 9.833, 10.546], [7.458, 7.852, 11.879], [3.028, 2.708, 6.317], [8.918, 8.897, 9.139], [8.934, 5.512, 9.354], [8.655, 2.882, 7.214], [9.256, 1.83, 9.538], [9.251, 6.048, 12.809], [1.782, 2.023, 13.088], [2.31, 2.301, 10.5], [9.469, 1.758, 11.137], [7.491, 9.409, 8.574], [9.236, 10.458, 5.487], [0.541, 7.594, 8.005], [0.926, 8.66, 11.754], [6.641, 9.567, 5.458], [3.904, 3.24, 8.666], [10.012, 4.357, 9.036], [6.63, 9.906, 9.833], [6.643, 8.289, 7.773], [4.334, 6.876, 9.65], [6.276, 5.01, 10.696], [1.708, 9.663, 12.794], [7.672, 0.173, 7.565], [3.508, 6.107, 13.284], [0.144, 10.117, 7.772], [0.609, 8.67, 5.604], [5.844, 3.1, 6.902], [0.024, 8.908, 8.853], [0.727, 7.261, 6.404], [7.322, 1.73, 5.379], [2.543, 5.951, 12.009], [1.938, 4.466, 12.043], [3.447, 6.072, 10.705], [1.306, 0.767, 5.847], [0.179, 10.134, 6.142], [1.627, 10.252, 16.798], [0.671, 2.4, 7.82], [5.861, 9.536, 15.464], [3.73, 6.478, 6.671], [7.495, 7.1, 5.644], [4.412, 0.744, 10.149], [7.357, 3.101, 6.285], [7.885, 9.772, 17.171], [2.598, 6.196, 19.908], [7.937, 7.74, 23.796], [1.531, 4.296, 20.073], [2.699, 9.082, 19.955], [9.084, 2.491, 24.224], [4.664, 2.727, 16.67], [9.411, 4.242, 22.411], [10.014, 2.66, 16.437], [5.361, 7.765, 18.444], [3.834, 5.987, 24.222], [1.437, 4.238, 22.219], [1.398, 9.49, 24.177], [9.384, 9.273, 18.344], [8.421, 2.025, 17.526], [9.086, 9.489, 24.225], [9.361, 5.828, 18.672], [6.685, 4.243, 22.212], [4.69, 2.346, 18.772], [4.282, 5.764, 18.973], [4.21, 9.504, 18.786], [7.937, 4.241, 23.798], [3.84, 9.494, 24.221], [6.644, 9.492, 24.166], [5.276, 9.493, 22.691], [9.209, 0.808, 18.895], [10.528, 9.491, 22.702], [3.839, 2.491, 24.22], [10.581, 7.53, 18.588], [4.156, 4.241, 22.404], [8.097, 7.501, 18.224], [9.719, 5.581, 16.497], [7.08, 1.792, 15.905], [4.16, 7.741, 22.411], [0.785, 2.474, 20.483], [5.276, 2.493, 22.691], [7.94, 0.74, 23.798], [1.395, 2.492, 24.179], [10.528, 2.492, 22.703], [2.69, 4.239, 23.801], [7.545, 0.733, 20.311], [8.161, 9.262, 20.152], [9.409, 7.744, 22.406], [6.639, 5.992, 24.168], [2.69, 7.741, 23.802], [6.686, 7.739, 22.21], [1.438, 7.744, 22.218], [5.439, 6.132, 20.579], [4.159, 0.744, 22.404], [5.719, 4.321, 18.526], [3.936, 5.725, 16.999], [2.694, 0.74, 23.803], [10.282, 4.336, 14.402], [6.822, 7.712, 20.034], [10.77, 9.559, 20.448], [3.283, 3.827, 19.22], [8.27, 2.485, 20.84], [1.392, 5.995, 24.17], [3.563, 0.922, 19.613], [9.082, 5.994, 24.221], [5.273, 5.99, 22.693], [7.133, 3.93, 20.13], [6.644, 2.494, 24.165], [5.602, 9.503, 20.436], [10.63, 5.854, 20.536], [6.965, 8.079, 16.508], [6.783, 6.05, 16.457], [9.412, 0.741, 22.412], [1.438, 0.74, 22.222], [6.687, 0.74, 22.212], [1.284, 7.718, 20.145], [10.524, 5.994, 22.697], [0.754, 0.543, 13.727], [1.509, 7.17, 11.977], [5.397, 4.682, 16.366], [1.958, 0.413, 15.288], [2.888, 9.327, 17.23], [1.552, 0.663, 19.967], [8.656, 5.286, 14.417], [10.667, 9.569, 16.779], [6.602, 2.624, 12.628], [0.559, 4.207, 16.297], [6.772, 1.791, 18.743], [5.433, 4.739, 14.316], [1.47, 0.883, 17.983], [8.423, 3.875, 18.401], [5.347, 0.963, 15.777], [7.914, 3.78, 13.203], [7.973, 7.904, 14.773], [7.953, 5.858, 20.137], [5.967, 5.777, 12.063], [5.494, 2.654, 20.628], [5.554, 7.517, 13.898], [7.909, 1.646, 11.716], [0.565, 4.532, 18.316], [6.799, 8.911, 13.421]]}, "run_times": ["melt and quench of 2 cells with the learned potential PET-MAD, 64 runs (168 atoms): 2,189 to 7,628 s each on 4 vCPUs (AMD EPYC, Intel Xeon).", "r²SCAN relaxation, 128 runs (168 atoms): 124 to 956 s each on 16 vCPUs (AMD EPYC, Intel Xeon).", "HSE06 single point, 3 runs (168 atoms): 392 to 545 s each on 16 vCPUs (AMD EPYC)."]}